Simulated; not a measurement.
{"material": "amorphous SiO₂/largely crystalline HfO₂ with an oxide layer of 75% Tc and 25% Ge", "family": "dipole layers between amorphous silica and largely crystalline hafnia", "design": {"dopant": "Ge", "codopant": "Tc", "share": 75}, "added_cations_1e14_per_cm2": {"Ge": 1.81, "Tc": 5.44}, "method": "Learned potentials made this structure. NEP89 quenched the two films, and PET-MAD relaxed them, and then, with every mass set to 25 u, melted the middle of the stack at 5000 K, held it at 3200 K for 4.5 ps, cooled it to 1400 K in 9 ps and then to 100 K, and relaxed it. r²SCAN at 500 eV (PAW, Γ point, dipole correction) then relaxed it for up to 12 steps, towards 0.12 eV/Å. Atoms tagged 0 stayed where the potentials put them, and those tagged 2 moved as one body. The undoped stacks' and crystalline oxides' values were calculated beforehand in the DFT code, with the same PAW files. A threshold shift is the vacuum step of a blank, which is the same stack with a layer of HfO₂, less this stack's. In trials with Tc alone, no chain of bonds joined the silica to the hafnia in 8 of 11 cells. The shift of such a cell is that of two separate faces with the oxide between them, and not of a bonded gate stack.", "check_against_measurements": "This method missed its check: for six elements, differences between mean shifts were 0.32 V off, where 0.25 was allowed and predicting no change gives 0.44. That supports a large change's direction, and not its size. The other quantities are unchecked. No measured shift was compared for Ge. No measured shift was compared for Tc.", "limits": "There is no silicon channel, gate metal or fixed charge, and the layer was put at the interface by hand. The potentials have no explicit long-range electrostatics. PET-MAD's energies favour large dipoles more than r²SCAN's do, so it probably exaggerates differences between layers. The slab's free faces can set its gap. The melt's height is fixed by an assumed volume for each oxide, which the added thickness mostly repeats.", "note": "This is one small glass. Its step scatters from glass to glass by 0.6 to 1.2 V, depending on the layer, so only the mean of many is a prediction. A state's shares are as the DFT code divides it among the atoms, and another division would give other shares.", "zero_of_the_shifts": "The blank only adds HfO₂ to HfO₂, which should shift nothing, yet its vacuum step lies 0.26 ± 0.05 V from that of the stack with no layer, for an unknown cause. So the zero of these shifts is unsure by about that much, and those from the blank were mostly more negative than the measured ones.", "r2SCAN": {"vacuum_step_hafnia_less_silica_eV": -0.379, "slab_gap_eV": 0.582, "highest_filled_state_shares": {"Si": 0.0, "O": 0.96, "Hf": 0.04, "Tc": 0.0, "Ge": 0.0}, "lowest_empty_state_shares": {"Si": 0.01, "O": 0.5, "Hf": 0.0, "Tc": 0.49, "Ge": 0.01}, "threshold_shift_V": -2.023, "largest_force_left_eV_per_angstrom": 0.203, "dopants": {"Ge": {"effective_coordination_number": 3.82, "oxygen_bond_angstrom": 1.752, "share_of_its_oxygens_on_Si": 0.43, "share_of_its_oxygens_on_Hf": 0.29}, "Tc": {"effective_coordination_number": 3.95, "oxygen_bond_angstrom": 1.724, "share_of_its_oxygens_on_Si": 0.04, "share_of_its_oxygens_on_Hf": 0.44}}, "Si_O_Si_bridges": 46, "oxygens_on_one_Si": 4, "O_O_bonds": 0}, "structure_from_the_learned_potentials": {"cell_angstrom": [10.5, 10.5, 32.0], "elements": "Si O O O O O Si Si Si O O Si O O O O Si O Si O O Si Si O O O Si O O Si O O Si Si O Si O Si O O Si Si Si O O O O O Si O O O O O O O O O Si O O O Si O Si O Si O O O Si O Hf Hf Hf O O O O O O O O O O O O Hf Hf Hf O O Hf Hf Hf O Hf Hf O Hf Hf O O O O O Hf O O O Hf Hf O Hf O O O Hf O Hf O O O O O O O O Hf O O O O O O Hf Hf Hf O Hf O O O O O O O O Tc Tc O Tc O O O O O Tc O O O Ge O O O Ge O O O Tc O O O O O O Tc", "tags": "111000101110100101011000000101000111100011001001010100101011011010010101222211222112211111121122212121211122111121112212211112222212212122211122111111111111111111111111111111111", "positions_angstrom": [[1.628, 7.725, 11.939], [8.9, 5.19, 10.132], [4.658, 9.943, 10.402], [1.648, 9.165, 5.837], [3.771, 7.743, 5.46], [7.476, 1.032, 6.1], [1.576, 2.391, 12.973], [8.667, 5.42, 8.514], [7.624, 5.053, 11.177], [1.482, 0.947, 12.227], [6.795, 3.76, 10.688], [5.131, 8.196, 6.246], [9.944, 9.925, 12.913], [7.151, 5.95, 8.394], [3.136, 3.356, 7.403], [6.792, 6.418, 10.933], [9.757, 3.975, 6.491], [8.61, 6.214, 16.885], [4.71, 3.02, 7.375], [4.738, 2.305, 11.451], [1.981, 4.317, 9.579], [0.182, 9.459, 6.453], [2.316, 7.725, 6.156], [6.136, 0.165, 8.123], [9.752, 8.157, 6.116], [8.655, 4.036, 7.68], [6.038, 0.501, 6.563], [1.031, 8.965, 11.057], [9.465, 2.635, 5.686], [2.087, 4.71, 11.148], [4.958, 1.707, 6.437], [1.26, 6.576, 5.737], [10.224, 6.617, 6.301], [4.279, 8.611, 11.296], [9.108, 7.848, 14.7], [5.864, 2.507, 10.314], [0.501, 7.546, 13.119], [5.891, 5.716, 7.405], [1.317, 1.88, 8.704], [0.708, 3.971, 7.208], [6.128, 10.264, 9.693], [4.259, 3.342, 12.58], [0.189, 0.71, 8.863], [9.818, 6.382, 7.873], [8.374, 8.009, 12.218], [0.458, 9.828, 8.029], [9.933, 0.17, 5.738], [6.713, 1.133, 10.342], [9.016, 1.282, 6.454], [1.638, 6.26, 11.27], [6.062, 6.858, 6.231], [10.224, 0.511, 10.384], [9.345, 1.273, 8.075], [4.539, 5.926, 8.296], [3.778, 7.56, 10.148], [2.402, 7.455, 7.766], [7.851, 4.939, 12.795], [9.585, 5.311, 5.563], [0.43, 10.359, 11.673], [1.171, 3.634, 11.979], [4.741, 8.423, 7.817], [5.642, 8.323, 12.134], [9.589, 8.366, 13.206], [5.104, 2.772, 8.919], [7.014, 7.95, 11.343], [5.697, 9.625, 5.74], [1.774, 3.389, 8.273], [3.588, 4.612, 11.787], [5.662, 4.224, 6.805], [5.477, 3.732, 13.545], [3.788, 7.325, 8.573], [7.088, 8.99, 10.077], [4.423, 4.587, 26.1], [7.923, 9.839, 26.119], [6.172, 1.922, 25.004], [7.923, 0.807, 24.726], [2.819, 7.277, 22.924], [7.744, 3.002, 21.066], [6.174, 8.545, 26.488], [4.424, 3.334, 24.516], [7.926, 8.589, 24.533], [7.546, 6.189, 20.864], [1.132, 3.976, 17.366], [6.17, 5.734, 26.533], [6.169, 0.488, 26.54], [2.125, 9.579, 21.959], [6.06, 1.689, 22.88], [6.635, 1.056, 21.04], [4.021, 9.074, 22.375], [4.512, 6.066, 22.275], [5.947, 7.475, 22.87], [4.423, 0.806, 24.719], [9.555, 2.21, 20.88], [1.203, 3.941, 22.491], [4.422, 9.841, 26.116], [0.922, 0.808, 24.719], [0.922, 4.588, 26.106], [6.628, 4.484, 20.351], [4.425, 8.586, 24.532], [7.673, 2.541, 17.49], [7.921, 4.587, 26.104], [5.263, 9.766, 17.966], [2.673, 0.491, 26.537], [0.709, 5.709, 21.869], [3.634, 7.218, 18.045], [7.122, 9.345, 20.866], [2.674, 7.177, 25.013], [9.669, 3.295, 26.479], [8.593, 0.592, 21.547], [3.16, 4.552, 22.437], [4.535, 2.933, 22.335], [0.789, 7.668, 22.067], [9.676, 8.547, 26.489], [7.85, 7.756, 21.934], [10.118, 2.617, 22.695], [4.106, 4.209, 17.715], [7.923, 6.062, 24.721], [9.672, 1.925, 25.008], [4.216, 7.748, 20.899], [9.674, 7.178, 25.014], [2.674, 5.736, 26.534], [9.731, 8.389, 20.879], [1.998, 9.17, 16.435], [9.541, 7.298, 22.996], [2.604, 2.033, 22.505], [2.674, 3.295, 26.471], [0.918, 3.335, 24.522], [9.674, 0.49, 26.54], [2.673, 1.924, 25.002], [7.922, 3.335, 24.519], [2.534, 9.942, 19.102], [9.672, 5.735, 26.534], [0.924, 6.06, 24.72], [4.437, 0.214, 21.322], [0.923, 8.586, 24.532], [8.977, 9.877, 19.822], [0.923, 9.842, 26.115], [6.173, 7.178, 25.012], [6.172, 3.293, 26.473], [2.285, 0.765, 20.796], [1.083, 1.058, 17.322], [3.302, 1.996, 16.411], [4.424, 6.06, 24.715], [2.673, 8.548, 26.486], [3.074, 8.365, 12.38], [7.877, 8.848, 18.285], [0.974, 3.269, 20.542], [0.67, 2.356, 14.293], [3.254, 6.63, 19.546], [6.711, 9.501, 17.144], [0.315, 0.612, 20.239], [4.008, 2.541, 17.825], [0.67, 6.733, 16.332], [6.448, 8.371, 15.929], [7.239, 3.715, 15.688], [8.441, 2.5, 13.654], [1.829, 7.481, 20.136], [0.556, 4.291, 18.911], [9.597, 3.246, 18.943], [9.424, 2.344, 16.485], [5.315, 2.686, 20.515], [9.639, 2.862, 14.89], [7.297, 0.496, 16.457], [5.638, 1.949, 17.777], [10.361, 5.809, 18.941], [7.167, 3.729, 13.958], [4.672, 5.537, 20.238], [2.349, 5.121, 19.376], [5.78, 4.561, 22.391], [9.699, 6.37, 15.648], [3.102, 2.622, 13.443], [3.028, 2.012, 19.226], [10.342, 9.272, 18.215], [7.137, 4.122, 18.502], [9.839, 4.773, 14.867], [7.895, 1.125, 19.132], [1.38, 9.977, 17.77]]}, "structure_after_r2SCAN": {"cell_angstrom": [10.5, 10.5, 32.0], "elements": "Si O O O O O Si Si Si O O Si O O O O Si O Si O O Si Si O O O Si O O Si O O Si Si O Si O Si O O Si Si Si O O O O O Si O O O O O O O O O Si O O O Si O Si O Si O O O Si O Hf Hf Hf O O O O O O O O O O O O Hf Hf Hf O O Hf Hf Hf O Hf Hf O Hf Hf O O O O O Hf O O O Hf Hf O Hf O O O Hf O Hf O O O O O O O O Hf O O O O O O Hf Hf Hf O Hf O O O O O O O O Tc Tc O Tc O O O O O Tc O O O Ge O O O Ge O O O Tc O O O O O O Tc", "tags": "111000101110100101011000000101000111100011001001010100101011011010010101222211222112211111121122212121211122111121112212211112222212212122211122111111111111111111111111111111111", "positions_angstrom": [[1.556, 7.792, 11.916], [8.9, 5.234, 10.125], [4.587, 9.976, 10.39], [1.648, 9.165, 5.837], [3.771, 7.743, 5.46], [7.476, 1.032, 6.1], [1.556, 2.501, 13.014], [8.667, 5.42, 8.514], [7.595, 5.136, 11.125], [1.46, 1.048, 12.274], [6.796, 3.811, 10.675], [5.131, 8.196, 6.246], [9.868, 10.072, 12.867], [7.151, 5.95, 8.394], [3.136, 3.356, 7.403], [6.736, 6.479, 10.846], [9.757, 3.975, 6.491], [9.271, 6.4, 16.798], [4.71, 3.02, 7.375], [4.702, 2.437, 11.471], [1.967, 4.332, 9.581], [0.182, 9.459, 6.453], [2.316, 7.725, 6.156], [6.136, 0.165, 8.123], [9.752, 8.157, 6.116], [8.655, 4.036, 7.68], [6.038, 0.501, 6.563], [1.0, 9.071, 11.069], [9.465, 2.635, 5.686], [2.049, 4.777, 11.142], [4.958, 1.707, 6.437], [1.26, 6.576, 5.737], [10.224, 6.617, 6.301], [4.219, 8.64, 11.288], [9.033, 8.081, 14.651], [5.837, 2.567, 10.339], [0.381, 7.653, 13.071], [5.891, 5.716, 7.405], [1.317, 1.88, 8.704], [0.708, 3.971, 7.208], [6.064, 10.312, 9.694], [4.245, 3.477, 12.612], [0.189, 0.71, 8.863], [9.818, 6.382, 7.873], [8.306, 8.106, 12.148], [0.458, 9.828, 8.029], [9.933, 0.17, 5.738], [6.638, 1.165, 10.381], [9.016, 1.282, 6.454], [1.559, 6.327, 11.245], [6.062, 6.858, 6.231], [10.212, 0.597, 10.383], [9.345, 1.273, 8.075], [4.539, 5.926, 8.296], [3.754, 7.571, 10.145], [2.402, 7.455, 7.766], [7.855, 5.152, 12.722], [9.585, 5.311, 5.563], [0.417, 10.479, 11.681], [1.14, 3.72, 11.997], [4.741, 8.423, 7.817], [5.582, 8.344, 12.115], [9.484, 8.529, 13.129], [5.104, 2.772, 8.919], [6.94, 7.998, 11.296], [5.697, 9.625, 5.74], [1.774, 3.389, 8.273], [3.54, 4.727, 11.807], [5.662, 4.224, 6.805], [5.487, 3.893, 13.536], [3.788, 7.325, 8.573], [7.018, 9.038, 10.046], [4.67, 6.088, 26.132], [8.17, 11.341, 26.151], [6.42, 3.424, 25.036], [8.17, 2.309, 24.758], [3.064, 8.764, 22.949], [7.963, 4.429, 21.092], [6.422, 10.046, 26.52], [4.671, 4.835, 24.548], [8.174, 10.09, 24.565], [7.791, 7.626, 20.904], [1.423, 5.186, 17.483], [6.418, 7.236, 26.565], [6.417, 1.99, 26.572], [2.37, 11.027, 21.945], [6.283, 3.155, 22.91], [6.837, 2.498, 21.087], [4.285, 10.525, 22.391], [4.766, 7.536, 22.324], [6.186, 8.953, 22.897], [4.67, 2.308, 24.75], [9.782, 3.656, 20.955], [1.45, 5.432, 22.542], [4.67, 11.342, 26.148], [1.17, 2.309, 24.751], [1.17, 6.09, 26.138], [6.863, 5.914, 20.378], [4.672, 10.088, 24.564], [7.767, 3.837, 17.547], [8.169, 6.088, 26.136], [5.361, 10.919, 17.7], [2.92, 1.992, 26.568], [0.971, 7.182, 21.857], [3.904, 8.573, 18.066], [7.356, 10.793, 20.92], [2.922, 8.678, 25.045], [9.917, 4.796, 26.511], [8.829, 2.037, 21.571], [3.394, 6.038, 22.494], [4.758, 4.403, 22.376], [1.031, 9.138, 22.09], [9.923, 10.049, 26.521], [8.102, 9.197, 21.974], [10.345, 4.11, 22.738], [4.402, 5.615, 17.726], [8.171, 7.564, 24.752], [9.919, 3.427, 25.04], [4.466, 9.19, 20.918], [9.922, 8.679, 25.046], [2.922, 7.237, 26.566], [9.966, 9.84, 20.889], [2.181, 10.199, 16.554], [9.806, 8.78, 23.021], [2.819, 3.512, 22.464], [2.921, 4.797, 26.503], [1.166, 4.836, 24.554], [9.921, 1.992, 26.572], [2.92, 3.425, 25.034], [8.17, 4.836, 24.551], [2.749, 11.349, 19.095], [9.92, 7.237, 26.566], [1.172, 7.561, 24.752], [4.679, 1.655, 21.322], [1.171, 10.087, 24.564], [9.178, 11.313, 19.846], [1.17, 11.343, 26.147], [6.421, 8.679, 25.044], [6.419, 4.794, 26.505], [2.505, 2.188, 20.786], [1.415, 2.259, 17.089], [3.529, 3.492, 16.319], [4.672, 7.561, 24.747], [2.92, 10.049, 26.518], [3.011, 8.394, 12.367], [8.019, 10.259, 18.331], [1.204, 4.762, 20.573], [0.605, 2.482, 14.311], [3.501, 8.025, 19.575], [6.914, 10.766, 17.067], [0.542, 2.098, 20.248], [4.186, 3.954, 17.79], [1.06, 7.336, 15.787], [6.897, 9.642, 15.813], [7.213, 4.681, 15.657], [8.404, 2.889, 13.94], [2.101, 8.936, 20.1], [0.773, 5.68, 18.954], [9.77, 4.75, 19.024], [9.585, 3.499, 16.627], [5.518, 4.143, 20.557], [9.759, 3.355, 14.947], [7.437, 1.808, 16.455], [5.754, 3.208, 17.86], [10.738, 7.262, 18.843], [7.145, 4.16, 14.026], [4.935, 6.998, 20.267], [2.619, 6.517, 19.388], [6.011, 6.018, 22.404], [10.067, 6.737, 15.385], [3.086, 2.74, 13.465], [3.185, 3.448, 19.172], [10.536, 10.699, 18.272], [7.269, 5.455, 18.51], [10.211, 5.186, 14.531], [8.05, 2.525, 19.166], [1.616, 11.236, 17.749]]}, "run_times": ["melt and quench of 2 cells with the learned potential PET-MAD, 64 runs (177 atoms): 2,318 to 9,558 s each on 4 vCPUs (AMD EPYC, Intel Xeon).", "r²SCAN relaxation, 124 runs (177 atoms): 171 to 2,116 s each on 16 vCPUs (AMD EPYC, Intel Xeon).", "HSE06 single point, 3 runs (177 atoms): 938 to 993 s each on 16 vCPUs (AMD EPYC)."]}